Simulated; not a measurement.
{"formula": "ZnTaO3", "space_group": "P-1", "property": "effective masses", "method": {"name": "r²SCAN without spin–orbit coupling or phonons, as the bare bands' conductivity masses, averaged over each edge's carriers at 300 K", "program": "The DFT code and BoltzTraP2 26.3.1", "known_error": "In our tests against HSE06 with spin–orbit coupling, r²SCAN's mean masses were 8% off for the electrons of 12 semiconductors and 13% off for the holes of nine, which were mostly too light."}, "notes": ["A carrier's mass is the harmonic mean over directions.", "The distance to the next band is the least at one k-point, among the states within 0.1 eV of the edge.", "Coordinates of k are in the reciprocal axes of the conventional cell.", "The remaining notes are on the crystal's structure and ground state.", "The gap of an oxide of Zn, Cd, In or tetravalent Sn in r²SCAN is often half the real one."], "structure": {"cell": {"a": 3.841, "b": 3.895, "c": 9.362, "alpha": 89.49, "beta": 78.11, "gamma": 87.16}, "sites": [["Zn", "2i", 0.223, 0.2854, 0.0046], ["Ta", "2i", 0.3246, 0.9655, 0.3519], ["O", "2i", 0.2027, 0.0055, 0.5926], ["O", "2i", 0.3285, 0.4876, 0.3537], ["O", "2i", 0.4244, 0.9919, 0.1449]], "relaxed_in": "r²SCAN", "starting_structure": "a calculated one from the Alexandria database"}, "values": {"electron_mass_mₑ": 0.53, "electron_masses_by_direction_mₑ": {"at 6° from b": 0.31, "at 9° from a": 0.42, "normal to the ab plane": 36}, "electron_density_of_states_mass_mₑ": 1.1, "effective_density_of_conduction_states_at_300_K_per_cm3": 3e+19, "conduction_bottom_at": "Γ", "distance_to_the_next_conduction_band_eV": 0.3, "hole_mass_mₑ": 0.98, "hole_masses_by_direction_mₑ": {"at 10° from the normal to the ac plane": 0.36, "at 10° from a": 4.2, "normal to the ab plane": 14}, "hole_density_of_states_mass_mₑ": 2.1, "effective_density_of_valence_states_at_300_K_per_cm3": 7.9e+19, "valence_top_at": "zone-boundary point k = (0, 0.5, −0.5)", "distance_to_the_next_valence_band_eV": 1.22}, "ground_state": {"method": "r²SCAN", "program": "dft", "energy_above_hull_meV_per_atom": 122, "magnetic_order": "none"}, "run_times": {"this_property": ["r²SCAN single point with band energies, 5 runs (10 atoms, 72 k-points): from 7 s (bands at 199 k-points) to 12 s (bands at 320 k-points) on 16 vCPUs (AMD EPYC), summing to 50 s.", "BoltzTraP2, band interpolation and Boltzmann transport (10 atoms, 3 bands, 720 irreducible k-points): 13 s on 4 vCPUs (Intel Xeon).", "Together these used 14 vCPU-minutes."]}}